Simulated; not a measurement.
{"formula": "Pd3Zn2Al", "space_group": "Cmmm", "property": "plasma frequency and Fermi velocity", "method": {"name": "r²SCAN", "program": "The DFT code and BoltzTraP2 26.3.1", "known_error": "In our tests on 28 metals, its plasma frequencies missed the measured ones by 13% in the median and were mostly too high, most of all in the magnets Fe and FeSn, at 1.7 and 2.6 times the measured."}, "notes": ["BoltzTraP2 interpolated the bands from 1463 irreducible k-points. The sums over the Fermi surface are at 300 K, without spin–orbit coupling. The plasma frequency is Drude's, unscreened. All electrons are taken to have one mean free path λ, which isn't calculated. Correlations that make electrons heavier are left out."], "values": {"plasma_frequency_eV": 7.0, "rms_fermi_velocity_1e5_m_per_s": 8.64, "resistivity_times_mean_free_path_1e-16_ohm_m2": 9.08, "lowest_plasma_frequency_eV": 6.6, "highest_plasma_frequency_eV": 7.48, "resistivity_times_mean_free_path_along_best_axis_1e-16_ohm_m2": 8.48, "resistivity_times_mean_free_path_along_worst_axis_1e-16_ohm_m2": 9.96}, "structure": {"cell": {"a": 4.26, "b": 12.792, "c": 6.172}, "sites": [["Pd", "4k", 0, 0, 0.2522], ["Pd", "8n", 0, 0.3314, 0.2562], ["Zn", "2b", 0.5, 0, 0], ["Zn", "2c", 0.5, 0, 0.5], ["Zn", "4i", 0, 0.1666, 0], ["Al", "4j", 0, 0.1648, 0.5]], "relaxed_in": "r²SCAN", "starting_structure": "a calculated one from the Alexandria database"}, "ground_state": {"method": "r²SCAN", "program": "dft", "energy_above_hull_meV_per_atom": 8, "magnetic_order": "none"}, "notes_on_the_results": {"notes": ["The plasma frequency is 7.48 eV along c, 6.88 along a and 6.60 along b, with a root mean square of 7.00. On their own k-mesh, these sums have 0.35 states per eV and atom at the Fermi level.", "The resistivity times λ is 8.48 × 10⁻¹⁶ Ω m² along c, 8.92 along a and 9.96 along b, with a harmonic mean of 9.08."]}, "run_times": {"this_property": ["r²SCAN single point with band energies, 8 runs (12 atoms, 270 k-points): from 13 s (bands at 88 k-points) to 26 s (bands at 732 k-points) on 16 vCPUs, summing to 2.3 min.", "BoltzTraP2, band interpolation and Boltzmann transport, 4 runs (12 atoms, 7 bands): from 16 s (516 irreducible k-points) to 23 s (1,463 irreducible k-points) on 4 vCPUs (Intel Xeon), summing to 75 s.", "Together these used 42 vCPU-minutes."]}}